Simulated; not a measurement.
{"formula": "CuZnW2O8", "space_group": "P1", "property": "band gap and magnetic moments under pressure", "method": {"name": "r²SCAN, from cells of slightly less and more volume with the shape and atoms relaxed, at 0 K", "program": "dft", "known_error": "In our tests of r²SCAN on nine mostly stiff crystals without moments, the gap's dE/d ln V was on average 1.0 eV from the measured one and its dE/dP 7 meV per GPa, though a soft crystal's error per GPa can be many times that, and those tests say nothing of a magnet's slopes."}, "notes": ["The slopes leave out spin–orbit coupling, which can change them.", "The remaining notes are on the crystal's structure and ground state.", "r²SCAN can choose the wrong magnetic order, or give one to a crystal that really has none."], "caution": "The crystal's structure or ground state is in some doubt; see the notes after the results.", "structure": {"cell": {"a": 4.688, "b": 4.884, "c": 5.808, "alpha": 88.83, "beta": 85.09, "gamma": 88.15}, "sites": [["Cu", "1a", 0, 0, 0], ["Zn", "1a", 0.9919, 0.485, 0.6511], ["W", "1a", 0.4917, 0.5083, 0.1599], ["W", "1a", 0.5128, 0.0003, 0.5175], ["O", "1a", 0.2388, 0.149, 0.7252], ["O", "1a", 0.2492, 0.6704, 0.9769], ["O", "1a", 0.289, 0.6886, 0.4508], ["O", "1a", 0.2891, 0.2024, 0.2498], ["O", "1a", 0.7225, 0.3128, 0.4427], ["O", "1a", 0.7217, 0.8235, 0.2225], ["O", "1a", 0.7504, 0.8315, 0.6982], ["O", "1a", 0.7666, 0.3416, 0.9657]], "relaxed_in": "r²SCAN", "starting_structure": "a calculated one from the Materials Project"}, "values": {"gap_slope_with_pressure_meV_per_GPa": -69.9, "gap_slope_with_log_volume_eV": 7.12, "least_direct_gap_slope_with_log_volume_eV": 6.35, "log_moment_slope_with_log_volume": 0.15, "hydrostatic_bulk_modulus_GPa": 102}, "ground_state": {"method": "r²SCAN", "program": "dft", "energy_above_hull_meV_per_atom": 8, "band_gap_eV": 1.19, "band_gap_with_spin_orbit_eV": 1.17, "magnetic_order": "antiferromagnetic"}, "notes_on_the_results": {"notes": ["With 2% less and more volume (steps of 0.02 in ln V), and the shape and atoms relaxed, in the same magnetic order, the pressure changes by +2.34 and −1.73 GPa, which is a bulk modulus of 102 GPa. Each 1% of volume changes a by 0.43%, b by 0.10% and c by 0.56%, and the angles too.", "The r²SCAN gap changes by −145 meV when squeezed and by +140 meV when stretched, so dE/d ln V is 7.12 eV and dE/dP is −69.9 meV per GPa.", "The least direct gap changes by −129 meV when squeezed and by +125 meV when stretched, so its dE/d ln V is 6.35 eV and its dE/dP is −62.4 meV per GPa.", "The integral of the spin density's size, which is 0.09 μB per atom, changes by −0.28% when squeezed and by +0.32% when stretched, so d ln m/d ln V is 0.15.", "The remaining notes are on the crystal's structure and ground state.", "Without a U, the gap in r²SCAN of a compound with moments on an open d shell can be several times too narrow."]}, "run_times": {"this_property": ["r²SCAN relaxation in a fixed cell, 11 runs (24 atoms, 150 k-points, spin-polarised): from 2.0 min (5 steps) to 3.8 min (6 steps) on 16 vCPUs (AMD EPYC), summing to 31 min.", "r²SCAN single point with band energies, 3 runs (24 atoms, 150 k-points, bands at 85 k-points, spin-polarised): 60 to 71 s each on 16 vCPUs (AMD EPYC), summing to 3.4 min.", "Together these used 9.1 vCPU-hours."]}}